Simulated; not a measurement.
{"formula": "CaNiH3BP2O10", "space_group": "C2/c", "property": "electric field gradients and quadrupole couplings", "method": {"name": "r²SCAN+U (U = 2.4 eV on Ni)", "program": "our DFT code", "known_error": "In our tests on 74 crystals, none a known magnet or with a U, 83 quadrupole couplings lay typically 10% from the measured ones, but small ones can be far off, and in four salts with nearly degenerate d orbitals Fe's Mössbauer splittings were mostly 1.6 to 3 times too large."}, "notes": ["The gradients are for atoms at rest. Vzz is the tensor's principal value of largest size. A coupling is the size of eQVzz/h, for the isotope's tabulated quadrupole moment Q (Stone, IAEA, INDC(NDS)-0833, 2021). A site's number counts its element's sites in the structure's order.", "The gradient at Ni is less sure than the known error says. In our repeats of gradients over 0.3 × 10²¹ V/m² that passed our other checks, our DFT code's and VASP's sizes differed by over a quarter at 17 of 48 sites of Ni and 12 of 44 of Ir, against 4% of all others.", "The gradients are those of the magnetic state, whose order, uneven filling of the orbitals or slight distortion can give a site a gradient or an asymmetry that the structure's symmetry forbids. Where it makes a site's atoms differ, the largest is given. An NQR line leaves out the hyperfine field of that order, which would split it.", "Our tests had no ²H. Where water or a CH₃, NH₃ or NH₄ group turns, a measured coupling is an average, and can be far smaller.", "The remaining notes are on the crystal's structure and ground state.", "In our tests on oxides of divalent Mn or Ni, the gap in r²SCAN with a U was mostly too narrow, by up to 1.8 eV.", "r²SCAN+U can choose the wrong magnetic order, or give one to a crystal that really has none."], "caution": "Some of these results are doubtful; see the notes after them.", "structure": {"cell": {"a": 10.275, "b": 8.308, "c": 9.156, "beta": 116.02}, "sites": [["Ca", "4e", 0, 0.1262, 0.25], ["Ni", "4c", 0.25, 0.25, 0], ["H", "4d", 0.25, 0.25, 0.5], ["H", "8f", 0.0149, 0.3253, 0.5828], ["B", "4e", 0, 0.5254, 0.25], ["P", "8f", 0.2168, 0.0664, 0.673], ["O", "8f", 0.0589, 0.3831, 0.8998], ["O", "8f", 0.1153, 0.4124, 0.2558], ["O", "8f", 0.1573, 0.1902, 0.5291], ["O", "8f", 0.1625, 0.1039, 0.7985], ["O", "8f", 0.1645, 0.1032, 0.1134]], "relaxed_in": "r²SCAN+U (U = 2.4 eV on Ni)", "starting_structure": "a measured one from the Crystallography Open Database"}, "values": {"sites": {"Ca": {"Vzz_1e21_V_per_m2": -0.92, "asymmetry": 0.41, "isotope": "43Ca", "quadrupole_coupling_size_MHz": 0.911, "highest_NQR_line_MHz": 0.192}, "Ni": {"Vzz_1e21_V_per_m2": 1.01, "asymmetry": 0.45, "isotope": "61Ni", "quadrupole_coupling_size_MHz": 3.97, "highest_NQR_line_MHz": 2.05}, "H1": {"Vzz_1e21_V_per_m2": 0.39, "asymmetry": 0.95, "isotope": "2H", "quadrupole_coupling_size_MHz": 0.027, "highest_NQR_line_MHz": 0.027}, "H2": {"Vzz_1e21_V_per_m2": 4.02, "asymmetry": 0.11, "isotope": "2H", "quadrupole_coupling_size_MHz": 0.278, "highest_NQR_line_MHz": 0.216}, "B": {"Vzz_1e21_V_per_m2": -0.79, "asymmetry": 0.83, "Vzz_axis": "at 32° to its shortest bond (to O)", "isotope": "11B", "quadrupole_coupling_size_MHz": 0.773, "highest_NQR_line_MHz": 0.428}, "P": {"Vzz_1e21_V_per_m2": 2.9, "asymmetry": 0.75}, "O1": {"Vzz_1e21_V_per_m2": -13.4, "asymmetry": 0.84, "isotope": "17O", "quadrupole_coupling_size_MHz": 8.29, "highest_NQR_line_MHz": 2.25}, "O2": {"Vzz_1e21_V_per_m2": 11.5, "asymmetry": 0.65, "isotope": "17O", "quadrupole_coupling_size_MHz": 7.15, "highest_NQR_line_MHz": 2.01}, "O3": {"Vzz_1e21_V_per_m2": 9.03, "asymmetry": 0.5, "isotope": "17O", "quadrupole_coupling_size_MHz": 5.59, "highest_NQR_line_MHz": 1.61}, "O4": {"Vzz_1e21_V_per_m2": 8.34, "asymmetry": 0.44, "isotope": "17O", "quadrupole_coupling_size_MHz": 5.16, "highest_NQR_line_MHz": 1.5}, "O5": {"Vzz_1e21_V_per_m2": 8.01, "asymmetry": 0.48, "isotope": "17O", "quadrupole_coupling_size_MHz": 4.96, "highest_NQR_line_MHz": 1.43}}}, "ground_state": {"method": "r²SCAN+U", "program": "our DFT code", "energy_above_hull_meV_per_atom": 0, "magnetic_order": "antiferromagnetic"}, "notes_on_the_results": {"notes": ["By Löwdin's projections, B's p orbital along the axis of Vzz holds 0.59 electrons, and the two across it 0.56 each on average. These counts move charge from anions to cations, so they compare only between sites with like neighbours, and to about 0.03 electron. In our tests an imbalance of under 0.2 electron followed the gradient poorly.", "Where the asymmetry is near 1, Vzz's sign and axis say little."]}, "run_times": {"this_property": ["Our DFT code, r²SCAN+U single point with electric field gradients (36 atoms, 128 k-points, spin-polarised): 72 s on 16 vCPUs (AMD EPYC).", "Our DFT code, r²SCAN+U single point (36 atoms, 128 k-points, spin-polarised): 2.0 min on 16 vCPUs (AMD EPYC).", "Together these used 52 vCPU-minutes."]}}